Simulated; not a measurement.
{"formula": "TiAl", "space_group": "P4/mmm", "property": "surface energy and work function", "of": {"face": "(0 0 1)", "terminations": ["Ti, with Al at 2.04 Å beneath it as cut", "Al, with Ti at 2.04 Å beneath it as cut"]}, "method": {"name": "r²SCAN on a slab", "program": "dft", "known_error": "In our r²SCAN tests on four faces of Fe and Ni, work functions were 0.25 to 1.0 eV too low, and Fe's mean surface energy matched measurement; other magnets' are untested."}, "notes": ["The slab was started in the crystal's magnetic order, and no other was tried at the face.", "The surface stress is rough: in our test on one face of a metal, it went from 0.8 to 1.9 N/m with the mesh and the thickness.", "The moments are sizes, for each element's outermost atoms, however deep those lie. Each is within a sphere whose radius is about 0.4 of its atom's shortest bond, so a change in that bond at the face changes the value by that alone.", "The cut breaks 50.7 Ti–Al (2.85 Å) bonds per nm², for the two new faces together.", "The slab's two sides differ, so its energy and stress are their means, and any pair of numbers is in the order of the terminations.", "The slab is bare and stoichiometric. A learned potential (PET-OMat) chose its cut and starting positions, from which r²SCAN relaxed it, with its middle held. A reconstruction may have been missed, and no other thickness was tried."], "caution": "The crystal's structure or ground state is in some doubt; see the notes after the results.", "structure": {"cell": {"a": 2.81, "c": 4.075}, "sites": [["Ti", "1a", 0, 0, 0], ["Al", "1d", 0.5, 0.5, 0.5]], "relaxed_in": "r²SCAN", "starting_structure": "a calculated one from the Materials Project", "slab": {"atoms": 12, "thickness_A": 12.2, "surface_cell": {"a": 3.97, "b": 3.97, "gamma": 90.0}}}, "values": {"mean_surface_energy_J_per_m2": 2.31, "work_function_eV": [4.38, 4.06], "mean_tensile_surface_stress_averaged_over_directions_N_per_m": 0.7, "outer_atoms_move_out_from_slab_middle_A": [{"Ti": -0.09}, {"Al": -0.12}], "moment_within_spheres_of_topmost_atoms_μB": [{"Ti": 0.6}, {"Ti": 0.13}], "their_moment_within_spheres_in_the_crystal_μB": [{"Ti": 0.36}, {"Ti": 0.36}]}, "ground_state": {"method": "r²SCAN", "program": "dft", "energy_above_hull_meV_per_atom": 0, "magnetic_order": "antiferromagnetic", "kind_of_order_is_decided_in_this_method": false}, "notes_on_the_results": {"notes": ["The remaining notes are on the crystal's structure and ground state.", "The magnetic order is undecided, since the lowest states are too close to rank with confidence. Only some starts reach its moments, and DFT often gives such a metal moments that the real one lacks, so this one's may not be real."]}, "run_times": {"this_property": ["The learned potential PET-OMat, first guess at the structure, which DFT may not use (4 atoms): 10 s on 4 vCPUs (AMD EPYC).", "The learned potential PET-OMat, screening and relaxations of candidate slabs, 4 runs (at most 96 atoms): from 22 s (1 face) to 73 s (12 faces) on 16 vCPUs, summing to 2.4 min.", "r²SCAN relaxation in a fixed cell, with its SCF unconverged, 2 runs (spin-polarised, cell with vacuum): 6.8 min (16 atoms, 64 k-points, 2 steps) and 13 min (20 atoms, 56 k-points, 3 steps) on 16 vCPUs.", "r²SCAN relaxation in a fixed cell (20 atoms, 56 k-points, spin-polarised, cell with vacuum, 4 steps): 8.2 min on 32 vCPUs (Intel Xeon).", "r²SCAN relaxation in a fixed cell, 4 runs (spin-polarised, cell with vacuum): from 2.2 min (12 atoms, 100 k-points, 3 steps) to 14 min (32 atoms, 35 k-points, 4 steps) on 16 vCPUs, summing to 37 min.", "r²SCAN single point, 4 runs (spin-polarised): from 63 s (8 atoms, 1,680 k-points) to 12 min (20 atoms, 110 k-points, cell with vacuum) on 16 vCPUs, summing to 19 min.", "r²SCAN single point, 3 runs (4 atoms, spin-polarised): from 85 s (2,904 k-points) to 2.8 min (3,190 k-points) on 4 vCPUs, summing to 5.7 min.", "r²SCAN single point (32 atoms, 70 k-points, spin-polarised, cell with vacuum): 11 min on 32 vCPUs (AMD EPYC).", "Together these used 31 vCPU-hours.", "These runs were for 4 cuts of its faces together."]}}